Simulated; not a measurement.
{"formula": "La3Ni2Ru2P4", "space_group": "P-3m1", "property": "relaxed structure and formation energy", "method": {"name": "r²SCAN", "program": "dft", "known_error": "On compounds other than oxides and halides in our tests, it missed measured formation enthalpies by 0.06 eV per atom and volumes by 1.6% on average. Its competing phases and elements may have used any of our builds. Put on one zero, their energies agreed within 0.13 meV per atom in nine of ten, but about one magnetic run in fifty ended in another state."}, "notes": ["A learned potential took the relaxation's first steps, and DFT finished it. No distortion of lower symmetry was looked for, except any that an order of spins or orbitals brings, so the crystal may be unstable against one.", "The hull is built from a list of measured and predicted phases of these elements, in the same method. Most of those were relaxed by a learned potential and then loosely by DFT, which in a few left the potential's cell as it was.", "In our tests the cohesive energies of 22 transition metals missed by 0.4 eV per atom on average, and a compound carries its elements' errors in proportion.", "The states at the Fermi level are averaged over about 0.1 eV.", "A label such as La1 counts that element's sites, in the structure's order.", "Our list of phases has no other structure of this formula, so none was compared."], "values": {"formation_energy_eV_per_atom": -1.159, "energy_above_hull_meV_per_atom": 62, "cohesive_energy_eV_per_atom": 5.45, "band_gap_eV": 0.0, "states_at_fermi_level_per_eV_per_atom": 0.65, "unenhanced_sommerfeld_coefficient_mJ_per_K2_per_mol_of_atoms": 1.54, "density_g_per_cm3": 6.89, "volume_Å3_per_atom": 18.85, "magnetic_order": "none", "dimensions_of_bonding": 3, "is_polar": false, "nearest_neighbours_Å": {"Ni–P": 2.29, "Ru–P": 2.33, "La–P": 3.05}, "neighbours": {"La1": "6 P at 3.09 Å, 6 Ni at 3.13 Å and 6 La at 3.96 Å [LaP₆ octahedron, angles 80 to 100°]", "La2": "6 P (3 at 3.05 and 3 at 3.11 Å), 3 Ni at 3.07 Å, 3 Ru at 3.43 Å and 6 La at 3.96 Å [LaP₆ octahedron, angles 79 to 100°]", "Ni": "3 P at 2.29 Å and 6 La (3 at 3.07 and 3 at 3.13 Å) [NiP₃ trigonal plane]", "Ru": "4 P (1 at 2.33 and 3 at 2.35 Å), 3 Ru at 2.90 Å and 3 La at 3.43 Å [RuP₄ tetrahedron, angles 103 to 115°]", "P1": "4 Ru (1 at 2.33 and 3 at 2.35 Å) and 3 La at 3.05 Å", "P2": "3 Ni at 2.29 Å and 6 La (3 at 3.09 and 3 at 3.11 Å)"}, "shortest_distances_of_other_pairs_Å": {"Ni–Ni": 3.96}, "lowest_mixture_of_other_formulas": [{"formula": "LaNiP", "space_group": "P6_3/mmc", "share_of_atoms": 0.545, "formation_energy_eV_per_atom": -1.277}, {"formula": "LaRu2P2", "space_group": "I4/mmm", "share_of_atoms": 0.455, "formation_energy_eV_per_atom": -1.155, "structure_is_from": "the Materials Project"}], "energy_above_that_mixture_meV_per_atom": 62}, "structure": {"cell": {"a": 3.957, "c": 15.297}, "sites": [["La", "1a", 0, 0, 0], ["La", "2c", 0, 0, 0.2739], ["Ni", "2d", "1/3", "2/3", 0.14], ["Ru", "2d", "1/3", "2/3", 0.5585], ["P", "2d", "1/3", "2/3", 0.4064], ["P", "2d", "1/3", "2/3", 0.864]], "relaxed_in": "r²SCAN", "before_relaxation": {"source": "a calculated one from the Alexandria database", "space_group": "P-3m1", "cell": {"a": 3.978, "c": 15.237}, "sites": [["La", "1a", 0, 0, 0], ["La", "2c", 0, 0, 0.274], ["Ni", "2d", "1/3", "2/3", 0.1401], ["Ru", "2d", "1/3", "2/3", 0.5593], ["P", "2d", "1/3", "2/3", 0.4054], ["P", "2d", "1/3", "2/3", 0.8645]]}}, "notes_on_the_results": {"notes": ["Through its 6 P, La1 shares faces with 2 La, edges with 6 La and 6 Ni, and corners with 12 La (La–P–La 137°) and 6 Ni. Through its 6 P, La2 shares a face with 1 La, edges with 6 La, 3 Ni and 3 Ru, and corners with 6 La (La–P–La 137°), 3 Ni and 6 Ru. Through its 3 P, Ni shares edges with 6 La, and corners with 6 La and 6 Ni (Ni–P–Ni 120°). Through its 4 P, Ru shares edges with 3 La and 3 Ru, and corners with 6 La and 6 Ru (Ru–P–Ru 115°).", "The formation energy is relative to double hcp La, ferromagnetic fcc Ni, hcp Ru and black P (measured enthalpies usually start from red P or else from white P, which lies higher).", "No lower state came from starting with parallel or opposed spins."]}, "run_times": {"relaxation_and_ground_state": ["The learned potential PET-OMat, first guess at the structure, which DFT may not use (11 atoms): 9 s on 4 vCPUs (AMD EPYC).", "r²SCAN single point, 8 runs (11 atoms): from 12 s (300 k-points, light settings) to 27 s (225 k-points, spin-polarised, light settings) on 4 vCPUs (AMD EPYC), summing to 2.4 min.", "r²SCAN single point, 4 runs: from 7 s (11 atoms, 676 k-points) to 49 s (22 atoms, 150 k-points, spin-polarised, light settings) on 16 vCPUs, summing to 96 s.", "r²SCAN relaxation (11 atoms, 225 k-points, 5 steps): 9 s on 16 vCPUs (AMD EPYC).", "r²SCAN single point with band energies (11 atoms, 300 k-points, bands at 178 k-points): 13 s on 16 vCPUs (AMD EPYC).", "Together these used 42 vCPU-minutes."]}}